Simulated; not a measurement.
{"formula": "Na2CeMgTe4", "space_group": "P2/m", "property": "effective masses", "method": {"name": "r²SCAN+rVV10 without spin–orbit coupling or phonons, as the bare bands' conductivity masses, averaged over each edge's carriers at 300 K", "program": "The DFT code and BoltzTraP2 26.3.1"}, "notes": ["A carrier's mass is the harmonic mean over directions.", "The distance to the next band is the least at one k-point, among the states within 0.1 eV of the edge.", "A density-of-states mass gives the effective density of states at 300 K, and can lie under the conductivity mass where a band isn't parabolic.", "Spin–orbit coupling on its heavy atoms can change the masses markedly.", "Values are capped at 50 mₑ. A heavier mass is only rough, and the interpolation's noise can make it far too light.", "Coordinates of k are in the reciprocal axes of the conventional cell.", "The remaining notes are on the crystal's structure and ground state.", "r²SCAN leaves the 4f electron of trivalent Ce at the Fermi level, which can make an insulator a metal. A partly filled 4f shell has several states in r²SCAN, and a calculation can end in one that is up to 0.1 eV per atom above the lowest.", "Without spin–orbit coupling, a narrow gap in r²SCAN+rVV10 of a compound of Sb, Te, Hg or Tl can be too wide as well as too narrow.", "With spin–orbit coupling a gap in r²SCAN+rVV10 is usually too narrow, so it needn't be nearer the real one than the gap without."], "caution": "Some of these results are doubtful; see the notes after them.", "structure": {"cell": {"a": 7.489, "b": 4.407, "c": 7.817, "beta": 109.04}, "sites": [["Na", "1a", 0, 0, 0], ["Na", "1e", 0.5, 0.5, 0], ["Ce", "1f", 0, 0.5, 0.5], ["Mg", "1g", 0.5, 0, 0.5], ["Te", "2m", 0.2495, 0, 0.7367], ["Te", "2n", 0.2648, 0.5, 0.2751]], "relaxed_in": "r²SCAN+rVV10", "starting_structure": "a calculated one from the Alexandria database"}, "values": {"electron_mass_mₑ": 46, "electron_masses_by_direction_mₑ": {"along b": 16, "at 11° from [101]": "over 50", "at 8° from [10−1]": "over 50"}, "electron_density_of_states_mass_mₑ": 37, "effective_density_of_conduction_states_at_300_K_per_cm3": 5.7e+21, "conduction_bottom_at": "zone-boundary point k = (0.5, 0, −0.5)", "distance_to_the_next_conduction_band_eV": 0.0, "hole_mass_mₑ": 1.6, "hole_masses_by_direction_mₑ": {"at 8° from the normal to the bc plane": 0.95, "at 8° from c": 2.4, "along b": 2.6}, "hole_density_of_states_mass_mₑ": 4.1, "effective_density_of_valence_states_at_300_K_per_cm3": 2.1e+20, "valence_top_at": "near k = (0, 0.04, 0)", "distance_to_the_next_valence_band_eV": 0.02}, "ground_state": {"method": "r²SCAN+rVV10", "program": "dft", "energy_above_hull_meV_per_atom": 48, "magnetic_order": "none"}, "notes_on_the_results": {"notes": ["The conduction band comes within 0.02 eV of its bottom at a point near k = (0, 0.04, 0) too.", "Electrons, whose edge lies at the zone-boundary point k = (0.5, 0, −0.5): 16.0 mₑ along b, 690 at 11° from [101] and 1400 at 8° from [10−1], with a harmonic mean of 46.4. Their band comes within 0.02 eV of that edge at a point near k = (0, 0.04, 0), where the gap counts as direct. Their density-of-states mass, with all bands and valleys, is 37.4 mₑ. At the edge's own wavevector, the next band lies 0.14 eV higher. Among the states within 0.1 eV of the edge, that vertical distance falls to zero.", "HSE06 puts the conduction bottom at zone-boundary point k = (0, 0.5, 0.5), so the electrons' masses may differ from these.", "The conduction band may be cerium's 4f, which r²SCAN misplaces.", "The remaining notes are on the crystal's structure and ground state.", "Its Ce comes out tetravalent, with no moment, which is doubtful in a compound without N, O, F or Cl: in our tests Ce was trivalent in all 30 such compounds that had a gap and a measured structure, though most of their formulas ask for that. So the real crystal, if it exists, may have moments on Ce, and then a narrower gap or none, whatever the method's usual error."], "on_the_method": {"known_error": "We have no test on bands as narrow as its electrons', whose masses depend strongly on the functional, and whose real carriers often hop as small polarons."}}, "run_times": {"this_property": ["r²SCAN+rVV10 single point with band energies, 5 runs (8 atoms, 96 k-points): from 12 s (bands at 72 k-points) to 30 s (bands at 320 k-points) on 16 vCPUs (Intel Xeon), summing to 1.9 min.", "r²SCAN+rVV10 single point with band energies (8 atoms, 96 k-points, bands at 2 k-points): 10 s on 4 vCPUs (Intel Xeon).", "BoltzTraP2, band interpolation and Boltzmann transport (8 atoms, 12 bands, 578 irreducible k-points): 10 s on 4 vCPUs (AMD EPYC).", "Together these used 32 vCPU-minutes."]}}